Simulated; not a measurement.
{"formula": "Fe7Al2", "space_group": "P-3m1", "property": "relaxed structure and formation energy", "method": {"name": "r²SCAN", "program": "dft", "known_error": "On magnetic metals in our tests, it missed measured formation enthalpies by 0.08 eV per atom and volumes by 2% on average. Its competing phases and elements may have used one too. Put on one zero, their energies agreed within 0.13 meV per atom in nine of ten, but about one magnetic run in fifty ended in another state."}, "notes": ["A learned potential took the relaxation's first steps, and DFT finished it. No distortion of lower symmetry was looked for, except any that an order of spins or orbitals brings, so the crystal may be unstable against one.", "The hull is built from a list of measured and predicted phases of these elements, in the same method. Most of those were relaxed by a learned potential and then loosely by DFT, which in a few left the potential's cell as it was.", "In our tests the cohesive energies of 22 transition metals missed by 0.4 eV per atom on average, and a compound carries its elements' errors in proportion.", "The states at the Fermi level are averaged over about 0.1 eV.", "A label such as Fe1 counts that element's sites, in the structure's order.", "The formation energy is relative to ferromagnetic bcc Fe and fcc Al.", "Our list of phases has no other structure of this formula, so none was compared.", "r²SCAN puts the magnetic metals Cr, Fe and Co too low in energy beside many of their compounds, so one that has been made can seem unstable, most of all where that element is among its competing phases. In our tests, the formation energies of CoSb, Co₂P, Zr₂Co, HfCo₂, FeGe, FeSi and Cr₃Si lay about 0.1 to 0.2 eV per atom above measured ones, but those of Pt's alloys with Cr or Fe (CrPt₃, FePt, FePt₃ and Fe₃Pt) lay about as far below.", "r²SCAN can give a metal moments that are too large, or that the real one lacks, and can choose the wrong order."], "values": {"formation_energy_eV_per_atom": -0.163, "energy_above_hull_meV_per_atom": 9, "cohesive_energy_eV_per_atom": 4.59, "band_gap_eV": 0.0, "states_at_fermi_level_per_eV_per_atom": 0.54, "unenhanced_sommerfeld_coefficient_mJ_per_K2_per_mol_of_atoms": 1.27, "density_g_per_cm3": 6.81, "volume_Å3_per_atom": 12.05, "magnetic_order": "ferromagnetic", "kind_of_order_is_decided_in_this_method": true, "net_moment_μB_per_formula_unit": 17.25, "dimensions_of_bonding": 3, "is_polar": false, "nearest_neighbours_Å": {"Fe–Fe": 2.39, "Fe–Al": 2.5}, "neighbours": {"Fe1": "8 Fe (6 at 2.49 and 2 at 2.53 Å) and 6 Al at 2.92 Å", "Fe2": "11 Fe (5 at 2.39 to 2.53 and 6 at 2.92 to 2.94 Å) and 3 Al at 2.50 Å", "Fe3": "7 Fe (1 at 2.43, 3 at 2.49 and 3 at 2.84 Å) and 4 Al (1 at 2.50 and 3 at 2.54 Å)", "Fe4": "10 Fe (7 at 2.43 to 2.58 and 3 at 2.92 Å) and 4 Al (1 at 2.53 and 3 at 2.80 Å)", "Al": "14 Fe at 2.50 to 2.92 Å"}, "lowest_mixture_of_other_formulas": [{"formula": "Fe3Al", "space_group": "R-3m", "share_of_atoms": 0.667, "formation_energy_eV_per_atom": -0.188, "structure_is_from": "our own calculations"}, {"formula": "Fe5Al", "space_group": "C2/m", "share_of_atoms": 0.333, "formation_energy_eV_per_atom": -0.138, "structure_is_by_analogy": true}], "energy_above_that_mixture_meV_per_atom": 9}, "structure": {"cell": {"a": 4.098, "c": 7.458}, "sites": [["Fe", "1a", 0, 0, 0], ["Fe", "2c", 0, 0, 0.3398], ["Fe", "2d", "1/3", "2/3", 0.1058], ["Fe", "2d", "1/3", "2/3", 0.4315], ["Al", "2d", "1/3", "2/3", 0.7704]], "relaxed_in": "r²SCAN", "before_relaxation": {"source": "a guess, made by putting other elements into another crystal's structure, and relaxing or resizing it with learned potentials", "space_group": "P-3m1", "cell": {"a": 4.09, "c": 7.452}, "sites": [["Fe", "1a", 0, 0, 0], ["Fe", "2c", 0, 0, 0.3408], ["Fe", "2d", "1/3", "2/3", 0.1081], ["Fe", "2d", "1/3", "2/3", 0.4315], ["Al", "2d", "1/3", "2/3", 0.7728]]}}, "notes_on_the_results": {"notes": ["The relaxed crystal is itself among the listed phases, one built by analogy with a form of Fe₇Co₂."]}, "run_times": {"relaxation_and_ground_state": ["The learned potential PET-OMat, first guess at the structure, which DFT may not use (9 atoms): 13 s on 4 vCPUs (AMD EPYC).", "r²SCAN single point, 14 runs (9 atoms): from 7 s (108 k-points, spin-polarised) to 22 s (450 k-points, spin-polarised, light settings) on 4 vCPUs (AMD EPYC), summing to 3.0 min.", "r²SCAN single point, 28 runs (spin-polarised): from 6 s (18 atoms, 225 k-points, light settings) to 36 s (18 atoms, 288 k-points, light settings) on 16 vCPUs, summing to 6.5 min.", "r²SCAN relaxation, 4 runs (spin-polarised): from 11 s (9 atoms, 405 k-points, 5 steps) to 87 s (18 atoms, 200 k-points, 21 steps) on 16 vCPUs, summing to 2.3 min.", "r²SCAN single point (9 atoms, 450 k-points, spin-polarised, light settings): 4.9 min on 4 vCPUs (AMD EPYC).", "r²SCAN single point with band energies (9 atoms, 972 k-points, bands at 257 k-points, spin-polarised): 20 s on 16 vCPUs (AMD EPYC).", "Together these used 3.0 vCPU-hours."]}}